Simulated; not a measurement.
{"property": "how strain changes a hop's barrier", "host": "wurtzite GaN", "formula": "GaN", "defect": "an interstitial P", "symbol": "P_i", "method": "Plane-wave PAW DFT, in a supercell of 156 sites with one k-point away from Γ, Gaussian smearing of 0.01 eV and no symmetry, at 0 K and without vibrations, dispersion or spin–orbit coupling. The starts are the lowest form and the highest saddle of the lowest path for long-range travel that a search with elastic bands had found in r²SCAN, without strain and with an older build. r²SCAN relaxed the atoms to 0.005 eV/Å without strain, and to 0.01 at each strain of the series. The saddle, to twice those forces, came from a minimum-mode search that tested its curvature and order once but not its ends, and was mostly followed by relaxations across that mode and our own Newton steps along it. HSE06 and PBEsol each moved the atoms again, without strain. Each method has its own lattice and elastic constants, and its cutoff's middle is 570 eV in r²SCAN, 510 eV in HSE06 and 510 eV in PBEsol. Each relaxed cell was searched for lower electronic states. A strained one starts from the unstrained structure and magnetic order, so another form may come lower under strain. Dipoles come from the stress less the perfect supercell's, averaged over the defect's own symmetry. Charged formation energies have Kumagai and Oba's correction, with r²SCAN's static permittivity and its slope in the strain. Their dipoles take the band edge's own slope, in place of the program's estimated offset. A barrier is a plain difference of energies.", "known_error": "This kind missed its check against measurements. The main methods missed five measured migration volumes, all small, by 93% of their mean size on average. Only one was in a host with a gap, germanium, where r²SCAN has the right sign but over twice the size. No saddle's anisotropy was checked. A migration volume can depend on the supercell's size, mostly in oxides and Ge. In r²SCAN a larger supercell changed 13 of 77 migration volumes by over 10% and 0.5 Å³, with a median of 19% among those. Ten of them were among the 32 in oxides, and two among the five in Ge.", "definitions": "Strain and stress are positive in tension. The conventional cell's a lies along x and its b in the plane of x and y, and tensors are listed as xx, yy, zz, yz, xz and xy. The elastic dipole is minus the formation energy's slope in the strain, with the atoms' chemical potentials fixed. The relaxation volume is that energy's slope in the pressure, where 1 Å³ is 6.24 meV/GPa. It's the crystal's change of volume at a fixed number of sites. An atom's listed neighbours are only its nearest, and may leave out bonds that are over about a tenth longer. A charged defect's values depend on where its electrons go, and have the Fermi level tied to the valence band's top unless they name the conduction band. Where a strain splits either edge, dipoles and slopes take its mean. The barrier is the saddle's energy over the lowest form's, which needn't lie beside it, and leaves out the defect's formation. The migration dipole is the saddle's less the mean over the lowest form's orientations, and a positive migration volume means that pressure raises the barrier. Under biaxial strain the crystal is a film on the named plane with a free face, and under uniaxial stress a bar along the named direction with free sides, both by linear elasticity. Slopes are for the printed orientation under each equivalent plane or direction. The series takes at each sign the one that lowers the energy most, as if the defect could turn, and does so for the form and the saddle separately, so it gives the easiest copy of this hop, which needn't be enough for long-range travel. The barrier's slopes hold only while a strain splits the lowest form's orientations by less than kT.", "notes": ["This charge needn't be the stable one at a given Fermi level.", "The series changes the barrier by more than the margin at which the search met another saddle on this path, another form and another path's top. No such rival was strained, so at the larger strains this needn't be the barrier to travel.", "Without strain, one such path runs only within one plane, or any equivalent one, and the search found none as low that spreads further.", "At a volume change of +1.5% in r²SCAN, the lowest form may have changed its form, as an atom moved 0.33 Å and its energy is 18 meV lower than the stresses account for.", "At a biaxial strain of -2% in r²SCAN, the lowest form may have changed its form, as an atom moved 0.31 Å.", "At a uniaxial strain of -1% in r²SCAN, the lowest form may have changed its form, as an atom moved 0.33 Å.", "At a uniaxial strain of +1% in r²SCAN, the lowest form may have changed its form, as an atom moved 0.34 Å and its energy is 31 meV lower than the stresses account for."], "host_crystal": {"space_group": "P6_3mc", "a_b_c_Å": {"r²SCAN": [3.184, 3.184, 5.184], "HSE06": [3.185, 3.185, 5.178], "PBEsol": [3.183, 3.183, 5.185]}, "volume_per_atom_Å3": {"r²SCAN": 11.38, "HSE06": 11.37, "PBEsol": 11.37}, "bulk_modulus_GPa": {"r²SCAN": 196, "HSE06": 199, "PBEsol": 189}, "elastic_constants_in_r²SCAN_GPa": {"C11": 362, "C12": 133, "C13": 94, "C33": 400, "C44": 98, "C66": 115}, "band_gap_eV": {"r²SCAN": 2.37, "HSE06": 3.22, "PBEsol": 1.89}, "gap_under_pressure_meV_per_GPa": {"r²SCAN": 35.7, "HSE06": 38.6, "PBEsol": 34.9}}, "lowest_form": {"charge": 3, "net_spin_μB": 0, "structure_in_r²SCAN": {"point_group_within_0.1_Å": "3m", "in_words": "One P lies between the sites, with 3 N at 1.73 Å and 3 Ga at 2.46 to 2.48 Å. The host's other largest moves are Ga by 0.33 Å, Ga by 0.32 Å and Ga by 0.31 Å.", "nearest_atoms_Å": ["P 0.00 0.00 0.00", "N -1.40 -0.82 0.61", "N 1.39 -0.82 0.62", "N 0.00 1.60 0.65", "Ga 0.00 1.81 -1.66", "Ga 1.59 -0.93 -1.65", "Ga -1.60 -0.94 -1.65", "Ga -1.80 1.02 1.43", "Ga 0.00 -2.08 1.42", "Ga 1.80 1.02 1.43"]}, "Bader_charges_and_volumes_in_r²SCAN": "P +1.96 e and 7.7 Å³; the perfect host's Ga +1.67 e and 9.2 Å³; the perfect host's N -1.67 e and 13.6 Å³", "elastic_dipole_eV": {"r²SCAN": [21.9, 21.9, 28.9, 0.0, 0.0, 0.0], "HSE06": [21.0, 21.0, 28.5, 0.0, 0.0, 0.0], "PBEsol": [21.7, 21.7, 26.6, 0.0, 0.0, 0.0]}, "relaxation_volume_Å3": {"r²SCAN": 19.8, "HSE06": 18.9, "PBEsol": 19.8}, "relaxation_volume_with_the_Fermi_level_at_the_conduction_band_Å3": {"r²SCAN": 36.9, "HSE06": 37.5, "PBEsol": 36.6}}, "saddle": {"charge": 3, "net_spin_μB": 0, "structure_in_r²SCAN": {"point_group_within_0.1_Å": "1", "in_words": "One P lies between the sites, with 2 N at 1.61 to 1.62 Å and 1 Ga at 2.22 Å. One Ga lies between the sites, with 2 N at 1.85 to 1.86 Å, 1 N at 2.09 Å, 1 P at 2.22 Å and 2 Ga at 2.52 to 2.56 Å. A site of Ga, which in the perfect crystal has 4 neighbours at a mean 1.95 Å, is empty, with 3 N at 2.00 to 2.13 Å and 1 N at 2.46 Å from its middle. The host's other largest moves are N by 0.53 Å, Ga by 0.41 Å and Ga by 0.33 Å.", "nearest_atoms_Å": ["Ga -0.67 -0.34 -0.90", "P 0.74 0.20 0.73", "N 0.09 0.33 2.19", "N 1.57 1.22 -0.23", "N -0.19 -2.13 -0.76", "N -1.82 1.08 -0.60", "N -0.12 0.08 -2.86", "Ga -0.06 -2.00 -2.70", "Ga -1.83 1.18 -2.60", "Ga 1.72 1.24 2.96"]}, "Bader_charges_and_volumes_in_r²SCAN": "P +1.85 e and 10.1 Å³; Ga +1.49 e and 9.3 Å³", "elastic_dipole_eV": {"r²SCAN": [30.3, 34.4, 16.3, 7.7, 7.0, 4.7], "HSE06": [29.3, 33.5, 16.6, 8.0, 7.0, 4.5], "PBEsol": [29.4, 33.1, 14.7, 7.2, 6.6, 4.6]}, "relaxation_volume_Å3": {"r²SCAN": 22.0, "HSE06": 21.3, "PBEsol": 21.9}, "relaxation_volume_with_the_Fermi_level_at_the_conduction_band_Å3": {"r²SCAN": 39.1, "HSE06": 39.9, "PBEsol": 38.7}}, "hop": {"largest_moves_between_its_ends": "P by (-0.9, 0.6, -0.6) Å", "barrier_eV": {"r²SCAN": 1.04, "HSE06": 1.26, "PBEsol": 1.07}, "migration_dipole_eV": {"r²SCAN": [8.3, 12.4, -12.6, 7.7, 7.0, 4.7], "HSE06": [8.3, 12.5, -11.9, 8.0, 7.0, 4.5], "PBEsol": [7.8, 11.4, -11.8, 7.2, 6.6, 4.6]}, "migration_volume_Å3": {"r²SCAN": 2.2, "HSE06": 2.4, "PBEsol": 2.1}, "slopes_of_the_barrier": {"meV_per_%_of_biaxial_strain": {"(0 0 1)": {"r²SCAN": -267, "HSE06": -265, "PBEsol": -249}}, "meV_per_%_of_strain_under_uniaxial_stress": {"[1 0 0]": {"r²SCAN": -63, "HSE06": -62, "PBEsol": -59}, "[1 1 0]": {"r²SCAN": -157, "HSE06": -156, "PBEsol": -149}, "[0 1 0]": {"r²SCAN": -50, "HSE06": -52, "PBEsol": -43}}}, "classical_rates_with_an_assumed_prefactor_of_1e13_per_s": {"at_400_°C": {"log10_of_hops_per_s": {"r²SCAN": 5.2, "HSE06": 3.6, "PBEsol": 5.0}, "factor_at_1_GPa_of_pressure": {"r²SCAN": 0.79, "HSE06": 0.78, "PBEsol": 0.8}, "range_of_the_methods_in_decades": 1.6}, "at_1000_°C": {"log10_of_hops_per_s": {"r²SCAN": 8.9, "HSE06": 8.0, "PBEsol": 8.8}, "factor_at_1_GPa_of_pressure": {"r²SCAN": 0.88, "HSE06": 0.87, "PBEsol": 0.89}, "range_of_the_methods_in_decades": 0.9}}}, "agreement_of_the_methods": "Each of the defect's volumes and slopes has 3 methods. Of the 9 that aren't close to zero, they agree on every sign, and their range is a median 5% of the largest size.", "series_in_r²SCAN": {"hydrostatic_pressure": {"volume_change_%": [-1.5, 0.0, 1.5], "pressure_GPa": [3.05, 0.0, -2.84], "lowest_form": {"mean_distance_from_P_to_its_3_nearest_N_Å": [1.728, 1.73, 1.715]}, "saddle": {"mean_distance_from_P_to_its_2_nearest_N_Å": [1.614, 1.616, 1.618]}, "barrier_eV": [1.077, 1.037, 1.031]}, "biaxial_strain_on_(0 0 1)": {"strain_%": [-2.0, -1.0, 0.0, 1.0, 2.0], "stress_GPa": [-9.67, -4.67, 0.0, 4.32, 8.31], "volume_change_per_unit_strain": 1.53, "lowest_form": {"mean_distance_from_P_to_its_3_nearest_N_Å": [1.71, 1.717, 1.73, 1.735, 1.738]}, "saddle": {"mean_distance_from_P_to_its_2_nearest_N_Å": [1.61, 1.612, 1.616, 1.62, 1.623]}, "barrier_eV": [1.626, 1.329, 1.037, 0.779, 0.541]}, "uniaxial_stress_along_[1 0 0]_unless_another_is_named": {"strain_%": [-1.0, 0.0, 1.0], "stress_GPa": [-3.1, 0.0, 2.98], "volume_change_per_unit_strain": 0.52, "lowest_form": {"mean_distance_from_P_to_its_3_nearest_N_Å": [1.717, 1.73, 1.714]}, "saddle": {"direction": ["[0 1 0]", null, "[1 1 0]"], "mean_distance_from_P_to_its_2_nearest_N_Å": [1.616, 1.616, 1.619]}, "barrier_eV": [1.117, 1.037, 0.947]}}, "run_times": ["r²SCAN relaxation and search for lower states of the perfect supercell, in the DFT code (156 atoms): 181 s on 8 vCPUs (AMD EPYC).", "r²SCAN relaxation and search for lower states, in the DFT code, 2 runs (157 atoms): 261 to 316 s each on 8 vCPUs (AMD EPYC).", "r²SCAN relaxations and searches for lower states under strain of the perfect supercell, in the DFT code, 5 runs (156 atoms): 207 to 513 s each on 8 vCPUs (AMD EPYC).", "r²SCAN relaxations and searches for lower states under strain, in the DFT code (157 atoms): 1,731 s on 8 vCPUs (AMD EPYC).", "r²SCAN saddle search and search for lower states, in the DFT code (157 atoms): 1,273 s on 8 vCPUs (AMD EPYC).", "r²SCAN saddle searches and searches for lower states under strain, in the DFT code (157 atoms): 3,115 s on 8 vCPUs (AMD EPYC).", "HSE06 relaxation and search for lower states of the perfect supercell, in the DFT code (156 atoms): 30 s on one H200.", "HSE06 relaxation and search for lower states, in the DFT code (157 atoms): 30 s on one H200.", "HSE06 saddle search and search for lower states, in the DFT code (157 atoms): 40 s on one H200.", "PBEsol relaxation and search for lower states of the perfect supercell, in the DFT code (156 atoms): 77 s on 8 vCPUs (AMD EPYC).", "PBEsol relaxation and search for lower states, in the DFT code (157 atoms): 131 s on 8 vCPUs (AMD EPYC).", "PBEsol saddle search and search for lower states, in the DFT code (157 atoms): 249 s on 8 vCPUs (AMD EPYC)."]}